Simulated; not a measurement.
{"fragment": "SiCl3", "formula": "SiCl3", "face": "Ti₅Si₃(0001)", "about": "Part of a network of reactions for the thermal atomic layer deposition of Ti5Si3 on itself. The slab was cut from the crystal at rev-vdW-DF2's lattice (a = 7.444, c = 5.105 Å), and is 7.7 Å thick, with its lowest 53% of atoms held and Si and Ti outermost. In rev-vdW-DF2 it had the lowest surface energy of 13 endings of 3 low-index faces that aren't polar, each in its smallest cell, at chemical potentials midway between those of the film's equilibria with its two neighbouring solids. It's a magnet in rev-vdW-DF2, with up to 0.3 μB on an atom, and the learned potentials that proposed its structures take no spin. In rev-vdW-DF2's tests of this slab with Cl, CO and an adatom, a finer k-mesh than the energies' moved an energy of adsorption by up to 0.005 eV (0.2%), and more held layers by 0.08 eV (3.8%), where the percentages are of those energies' mean size. The moments lie in the slab's held underside, and the calculated crystal has none. They vary by a few μB a cell with the method and the k-mesh, at little cost in energy. r²SCAN+rVV10 would make the clean slab a stronger magnet, and 10 meV an atom lower than without spin, but that state isn't used.", "method": "Plane-wave PAW DFT. rev-vdW-DF2 made the structures and vibrations, from starts that learned potentials proposed, and r²SCAN+rVV10, optB88-vdW and RPBE are single points on those structures. optB88-vdW is close kin to rev-vdW-DF2, so their agreement shows little, and RPBE has no dispersion, so it binds large fragments too weakly. A star marks what is adsorbed. Each fragment is alone in its cell on a clean face, where a film that grows is crowded and rough. Energies are electronic, with no zero-point energy unless they say so. The slab is Ti54Si36, with its lowest 48 atoms held, in a cell of 1.44 nm² by 22.5 Å, with a dipole correction. Its k-mesh is 2×2 shifted for structures and 3×3 shifted for energies, which are extrapolated from a Gaussian smearing of 0.2 eV. Each energy had a search for lower electronic states. rev-vdW-DF2's also tested for a magnet, and the other methods have spin only where it found one. Free molecules and solids were relaxed in rev-vdW-DF2 too, in cells and meshes of their own, and each method has one cutoff for them and the slab. Atoms count as bonded within 1.22 times the sum of their covalent radii plus 0.1 Å, and hollows of different stacking aren't told apart. Wavenumbers are with the slab held still, so by the reduced mass the stretch of a bond to one of its atoms is too low, by up to about half where that atom is much the lighter.", "search": "The learned potential PET-MAD relaxed 112 starts, which were made by docking it at random sites. It then tried 64 changes to the lowest. Another learned potential relaxed 144 more starts. DFT relaxed 2 of the proposed structures.", "known_errors": ["Against 9 binding energies of H, O and small molecules on Ru, Rh and Ir, derived from measurements, the mean absolute error was 0.33 eV (29% of the mean size) in rev-vdW-DF2, 0.49 (43%) in r²SCAN+rVV10, 0.33 (29%) in optB88-vdW and 0.29 (25%) in RPBE. In rev-vdW-DF2, all of them were too strong. RPBE's error is mostly that of NH₃ and two alkanes, which it binds too weakly or not at all. In rev-vdW-DF2, 7 differences between them of over 0.2 eV (0.61 on average) were 25% off, and 100% had the right sign. So rev-vdW-DF2 missed our pass mark (0.2 eV and 25%, with differences under 50% off and 85% right in sign). Trends between faces are barely tested. No measured case had a halogen, a precursor or a large ligand, or was on Mo or a compound.", "A random 75 early fragments were searched again, about three times as hard and from another seed. In rev-vdW-DF2 that found a state over 0.1 eV lower (3% of a mean formation energy) in 6 of them, by at most 0.8 eV. The larger ones among them had had about 50 to 65 starts on PET-MAD, where later ones have 112."], "first_starts_that_became_something_else_on_PET-MAD": {"SiCl2* + Cl*": 25, "3 Cl* + Si*": 8}, "formation_energy_eV": {"reaction": "3 HCl(g) + SiH4(g) → SiCl3* + 3.5 H2(g)", "rev-vdW-DF2": -5.14, "r²SCAN+rVV10": -5.3, "optB88-vdW": -5.15, "RPBE": -3.64, "range": "1.66 eV, 35% of their mean size (0.16 eV without RPBE)", "signs": "agree"}, "in_rev-vdW-DF2": {"bonded": "Cl to 1 Ti (×3); Si to 3 Ti", "bonds_to_the_slab_Å": {"Cl1–Ti(s)": [2.66], "Si2–Ti(s)": [2.58, 2.58, 2.58], "Cl3–Ti(s)": [2.66], "Cl4–Ti(s)": [2.66]}, "own_bonds_Å": {"Cl1–Si2": 2.15, "Si2–Cl3": 2.15, "Si2–Cl4": 2.15}, "bader_charge_e": -0.93, "bader_charges_e": {"Cl1": -0.72, "Si2": 1.22, "Cl3": -0.72, "Cl4": -0.72}, "work_function_eV": {"clean": 4.54, "with_it": 4.6}, "d_band_centre_of_the_bonded_atoms_when_clean_eV": 0.95, "moment_of_the_cell_μB": {"clean": 2.07, "with_it": 2.0}, "largest_move_of_a_slab_atom_Å": 0.12, "wavenumbers_cm-1": "82 82 86 141 141 141 161 162 234 400 439 440", "poses_and_their_eV_above_it_on_the_structures_mesh": [["Cl to 1 Ti (×3); Si to 3 Ti", 0.0], ["Cl to 1 Ti (×3); Si to 3 Si and 4 Ti", 0.67]], "structure_Å": "Cl1 0.00 0.00 2.56; Si2 1.69 -0.97 1.65; Cl3 3.37 0.01 2.56; Cl4 1.69 -2.92 2.56; Ti(s) 0.04 -0.02 -0.10; Ti(s) 1.69 -2.87 -0.10; Ti(s) 3.33 -0.02 -0.10"}, "doubts": ["Some of these results are doubtful; see the notes after them."], "notes_on_the_results": {"doubts": ["It has no spin in r²SCAN+rVV10, which would make the slab a stronger magnet. Its energy includes rev-vdW-DF2's change with spin less the clean slab's, of -0.01 eV.", "It had the program's warning on its electronic state: unconfirmed state."]}, "run_times": ["a search for a fragment's poses with the learned potential PET-MAD (94 atoms): 530 s on 16 vCPUs (AMD EPYC).", "relaxations with a learned potential, and not DFT (94 atoms): 23 s on one shared H100.", "rev-vdW-DF2 relaxation of a slab, 3 runs (90 to 94 atoms): 360 to 1,110 s each on 16 vCPUs (AMD EPYC, Intel Xeon).", "rev-vdW-DF2 single point on a slab, with a search for lower electronic states, 5 runs (90 to 94 atoms): 68 to 2,087 s each on 16 vCPUs (AMD EPYC, Intel Xeon).", "r²SCAN+rVV10 single point on a slab, with a search for lower electronic states, 2 runs (90 to 94 atoms): 187 to 253 s each on 16 vCPUs (AMD EPYC, Intel Xeon).", "optB88-vdW single point on a slab, with a search for lower electronic states, 2 runs (90 to 94 atoms): 1,603 to 2,998 s each on 16 vCPUs (Intel Xeon).", "RPBE single point on a slab, with a search for lower electronic states, 2 runs (90 to 94 atoms): 799 to 1,355 s each on 16 vCPUs (AMD EPYC, Intel Xeon).", "rev-vdW-DF2 force constants of an adsorbate by finite differences in the DFT code (94 atoms): 1,131 s on 16 vCPUs (AMD EPYC)."]}